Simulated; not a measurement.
{"formula": "Tb2S3", "space_group": "Pnma", "property": "refractive index and optical absorption", "method": {"name": "r²SCAN by independent particles, moved to HSE06's gap, without excitons, local fields, phonons or spin–orbit coupling", "program": "our DFT code"}, "notes": ["The 4f electrons of Tb are held in the core, so every transition from or to them is missing, and the real crystal can absorb light below these onsets.", "The onsets share the error of HSE06's gap. In our tests on six semiconductors with 4f electrons in the core, HSE06's gap was narrower than the measured one, mostly an edge of absorption, by 0.35 eV on average and by up to 0.6.", "The remaining notes are on the crystal's structure and ground state.", "Tb is calculated as trivalent, with its 4f electrons held in the core, so their moment and levels are left out. Its PAW file is pslibrary's, regenerated with an added f projector that was set by agreement with VASP."], "caution": "Some of these results are doubtful; see the notes after them.", "structure": {"cell": {"a": 7.329, "b": 3.901, "c": 15.232}, "sites": [["Tb", "4c", 0.1406, 0.25, 0.2046], ["Tb", "4c", 0.2659, 0.25, 0.9572], ["S", "4c", 0.0102, 0.25, 0.3924], ["S", "4c", 0.1508, 0.25, 0.7815], ["S", "4c", 0.3763, 0.25, 0.5677]], "relaxed_in": "r²SCAN", "starting_structure": "a calculated one from the Materials Project"}, "values": {"refractive_index_at_long_wavelengths": 2.65, "electronic_permittivity": 7.02, "refractive_index_at_589_nm": 2.88, "refractive_index_at_589_nm_by_polarisation": {"along a": 2.87, "along b": 2.86, "along c": 2.9}, "birefringence_at_long_wavelengths": 0.035, "birefringence_at_589_nm": 0.044, "abbe_number": null, "onset_of_direct_absorption_at_1_per_μm_eV": 2.09, "onset_above_band_gap_eV": 0.6, "onset_of_direct_absorption_at_10_per_μm_eV": 3.16, "direct_absorption_at_589_nm_per_μm": 1.1, "efficiency_of_an_ideal_solar_cell_0.5_μm_thick_by_direct_absorption_percent": 12.7}, "ground_state": {"method": "r²SCAN", "program": "our DFT code", "energy_above_hull_meV_per_atom": 5, "magnetic_order_without_4f_moments": "none"}, "notes_on_the_results": {"notes": ["Every transition is moved up by 0.44 eV, which makes the least direct gap 1.51 eV, as in HSE06. That is also its band gap, to within 0.02 eV.", "The transition across r²SCAN's least direct gap, at Γ, is forbidden or nearly so: its Kane energy 2|p|²/m is under 0.01 eV. The first transition at that point whose mean Kane energy is 1 eV or more lies 0.95 eV higher.", "Direct absorption that is under 1 per μm, but can still matter in a thick piece, begins at the least direct gap of 1.51 eV.", "Some polarisation reaches 1 per μm at 1.98 eV, and at 2.51 eV all of them do, a spread of 0.52 eV. By axis, it is first reached at 2.10 eV along a, 2.51 eV along b and 1.98 eV along c. In between, the strongest absorption falls back to 1.6 per μm, at 2.32 eV.", "Up to 9 eV, the mean ε₂, smoothed, has a peak of 11 at 6.7 eV.", "Light of 589 nm lies above the direct gap, so the index there is the real part of a complex one, which we haven't tested and which can change fast with the wavelength. The mean index rises by 0.1859 from 656 to 486 nm, for an Abbe number of 10.1, which doesn't count, since the crystal absorbs at or near those wavelengths.", "Sunlight (AM1.5G) offers 29.4 mA/cm² above the band gap of 1.49 eV, of which a film 500 nm thick on a mirror, with no reflection at its front, absorbs 11.8. With only the radiative loss of a perfect absorber with that gap, a film's efficiency would be 12.7%.", "The remaining notes are on the crystal's structure and ground state.", "The crystal lies 5 meV per atom above another structure of this formula, one from the Materials Project in space group Pnma too but with its atoms arranged differently.", "At its size, the gap in r²SCAN is typically 20 to 40% too narrow, by our tests, and can be under half the real one."], "on_the_method": {"known_error": "We have no test with 4f electrons held in the core, and in our tests on 54 other crystals with direct gaps over 1.2 eV, it missed the refractive index measured below the gap by 3% on average."}}, "run_times": {"this_property": ["Our DFT code, HSE06 single point with band energies (20 atoms, 32 k-points, bands at 3 k-points): 3.0 min on 32 vCPUs (AMD EPYC).", "Our DFT code, r²SCAN single point with independent-particle optics, 2 runs (20 atoms, 40 k-points): 31 s (1 k-point for the optics, 69 empty bands) and 13 min (122 empty bands) on 4 vCPUs (AMD EPYC).", "Together these used 2.5 vCPU-hours."]}}